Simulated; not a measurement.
{"formula": "V2RuPt", "space_group": "C2/m", "property": "magnetic moments under pressure", "method": {"name": "r²SCAN, from cells of slightly less and more volume with the shape and atoms relaxed, at 0 K", "program": "dft", "known_error": "In our tests of r²SCAN on three strongly magnetic metals, the net moment's fall with pressure was within 12% of the measured one in two of them, but three times too small in YFe₂, and in 29 crystals whose d ln m/d ln V was 1 or more, another meta-GGA found no magnetic order in half, and typically differed by a factor of two in the rest."}, "notes": ["The values leave out spin–orbit coupling."], "caution": "The crystal's structure or ground state is in some doubt; see the notes after the results.", "values": {"log_moment_slope_with_log_volume": 15.9, "hydrostatic_bulk_modulus_GPa": 238}, "structure": {"cell": {"a": 8.889, "b": 5.648, "c": 4.416, "beta": 98.21}, "sites": [["V", "8j", 0.1001, 0.2412, 0.2045], ["Ru", "4i", 0.1417, 0, 0.7222], ["Pt", "4i", 0.3572, 0, 0.289]], "relaxed_in": "r²SCAN", "starting_structure": "a calculated one from the Alexandria database"}, "ground_state": {"method": "r²SCAN", "program": "dft", "energy_above_hull_meV_per_atom": 39, "magnetic_order": "antiferromagnetic", "kind_of_order_is_decided_in_this_method": false}, "notes_on_the_results": {"notes": ["With 2% less and more volume (steps of 0.02 in ln V), and the shape and atoms relaxed, in the same magnetic order, the pressure changes by +5.01 and −4.52 GPa, which is a bulk modulus of 238 GPa. Each 1% of volume changes a by 0.32%, b by 0.35% and c by 0.32%, and the angles too.", "The integral of the spin density's size, which is 0.25 μB per atom, changes by −34.18% when squeezed and by +29.59% when stretched, so d ln m/d ln V is 15.94.", "The remaining notes are on the crystal's structure and ground state.", "The magnetic order is undecided, since the lowest states are too close to rank with confidence. DFT often gives a metal weak moments that the real one lacks, so this one's may not be real."]}, "run_times": {"this_property": ["r²SCAN relaxation in a fixed cell, 8 runs (16 atoms, 420 k-points, spin-polarised): from 96 s (4 steps) to 4.1 min (5 steps) on 16 vCPUs (Intel Xeon), summing to 20 min."]}}